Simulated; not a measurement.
{"formula": "PbTe2", "space_group": "Pa-3", "property": "refractive index and optical absorption", "method": {"name": "r²SCAN+rVV10 by independent particles, moved to HSE06's gap, without excitons, local fields, phonons or spin–orbit coupling", "program": "dft", "known_error": "In our test on PbTe, whose gap spin–orbit coupling nearly closes, this method falsely made it a solar cell of 28% efficiency."}, "notes": ["If p, d or f levels of Pb and Te form a band edge, spin–orbit coupling mixes them, which can brighten a weak or forbidden transition, though not one that parity forbids.", "The onsets share the error of HSE06's gap. In our tests on 56 compounds of Tl, Pb or Bi, HSE06 without spin–orbit coupling missed the measured gap by 0.5 eV on average, and was usually too wide.", "The remaining notes are on the crystal's structure and ground state.", "Without spin–orbit coupling, the gap in r²SCAN+rVV10 of a compound of Pb, Bi or Po can be far wider than the real one, as it is in PbTe and Bi₂Te₃.", "With spin–orbit coupling a gap in r²SCAN+rVV10 is usually too narrow, so it needn't be nearer the real one than the gap without."], "caution": "Some of these results are doubtful; see the notes after them.", "structure": {"cell": {"a": 7.683}, "sites": [["Pb", "4a", 0, 0, 0], ["Te", "8c", 0.3964, 0.3964, 0.3964]], "relaxed_in": "r²SCAN+rVV10", "starting_structure": "a calculated one from the Alexandria database"}, "values": {"refractive_index_at_long_wavelengths": 3.52, "electronic_permittivity": 12.4, "refractive_index_at_589_nm": 3.86, "abbe_number": null, "onset_of_direct_absorption_at_1_per_μm_eV": 1.24, "onset_above_band_gap_eV": 0.59, "onset_of_direct_absorption_at_10_per_μm_eV": 1.49, "direct_absorption_at_589_nm_per_μm": 22, "efficiency_of_an_ideal_solar_cell_0.5_μm_thick_by_direct_absorption_percent": 13.0}, "ground_state": {"method": "r²SCAN+rVV10", "program": "dft", "energy_above_hull_meV_per_atom": 69, "magnetic_order": "none"}, "notes_on_the_results": {"notes": ["Spin–orbit coupling takes much of HSE06's gap, so this spectrum, which lacks it, may be far from the real one.", "Every transition is moved up by 0.43 eV, which makes the least direct gap 1.10 eV, as in HSE06. The band gap in HSE06 is 0.65 eV, and without phonons nothing is absorbed between the two.", "The transition across r²SCAN+rVV10's least direct gap, at Γ, is weak: its Kane energy 2|p|²/m is 0.03 eV, as a mean over polarisations. That is summed over the 3 transitions within about 0.03 eV of the lowest. The first transition at that point whose mean Kane energy is 1 eV or more lies 0.14 eV higher.", "Up to 8 eV, the mean ε₂, smoothed by 0.1 eV, has peaks of 17 at 3.8 eV and 17 at 4.7 eV.", "Light of 589 nm lies above the direct gap, so the index there is the real part of a complex one, which we haven't tested and which can change fast with the wavelength. The index doesn't rise from 656 nm to 486, where it is 3.75 and 3.72, so it has no Abbe number.", "Sunlight (AM1.5G) offers 61.1 mA/cm² above the band gap of 0.65 eV, of which a film 500 nm thick on a mirror, with no reflection at its front, absorbs 38.4 by direct transitions. With only the radiative loss of a perfect absorber with that gap, a film's efficiency would be 13.0%. With so indirect a gap a real film also absorbs with a phonon's help, as silicon does, and could be far more efficient.", "Spin–orbit coupling, which is left out, leaves little or no band gap, and may move the onsets too. A solar cell's efficiency could be far from this one.", "The remaining notes are on the crystal's structure and ground state.", "Another structure of this formula, one built by analogy with a form of PbSe₂, in space group I4/mcm, lies 19 meV per atom below the crystal.", "Spin–orbit coupling takes the ground state's density of states at the Fermi level from 0.00 to 0.04 per eV per atom."]}, "run_times": {"this_property": ["HSE06 single point with band energies (12 atoms, 32 k-points, bands at 2 k-points): 30 s on 16 vCPUs (AMD EPYC).", "r²SCAN+rVV10 single point with independent-particle optics (12 atoms, 5×5×5 k-mesh, 169 bands, k·p interpolation between the k-points): 50 s on 4 vCPUs (AMD EPYC).", "r²SCAN+rVV10 single point with independent-particle optics (12 atoms, 5×5×5 k-mesh, 1 k-point for the optics, 21 empty bands): 27 s on 4 vCPUs (AMD EPYC).", "Together these used 13 vCPU-minutes."]}}